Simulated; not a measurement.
{"formula": "Fr2NaUCl6", "space_group": "Fm-3m", "property": "band gap", "method": {"name": "HSE06, without phonons or spin–orbit coupling", "program": "dft", "known_error": "We have no test on such magnets, and in our tests on four magnetic dioxides of actinides HSE06 missed the measured gap by 0.3 eV on average."}, "notes": ["The least direct gap is taken within one spin.", "Spin–orbit coupling, which is left out, splits the 5f bands of uranium, and may change this gap markedly.", "The remaining notes are on the crystal's structure and ground state.", "Nearly all the compounds of Fr from which the hull is built are copies of like elements' compounds, so a missing competing phase is likelier than usual.", "The ground state's moments on uranium are the spins alone, without the orbital moments that spin–orbit coupling brings. The real moments on uranium, and their order, may be quite different, or they may vanish.", "r²SCAN+U can choose the wrong magnetic order, or give one to a crystal that really has none."], "caution": "The crystal's structure or ground state is in some doubt; see the notes after the results.", "structure": {"cell": {"a": 11.029}, "sites": [["Fr", "8c", 0.25, 0.25, 0.25], ["Na", "4a", 0, 0, 0], ["U", "4b", 0.5, 0.5, 0.5], ["Cl", "24e", 0.2502, 0, 0]], "relaxed_in": "r²SCAN+U (U = 1 eV on uranium)", "starting_structure": "a guess, made by putting other elements into another crystal's structure, with its cell estimated from like compounds, by learned potentials and a fit to DFT's volumes"}, "values": {"band_gap_eV": 2.85, "gap_type": "indirect, but nearly direct", "valence_top_at": "L", "conduction_bottom_at": "Γ", "least_direct_gap_eV": 2.87, "least_direct_gap_at": "Γ", "band_gap_with_spin_orbit_eV": null, "sizes_of_the_largest_moments_within_atomic_spheres_μB": {"U": 2.71}}, "ground_state": {"method": "r²SCAN+U", "program": "dft", "energy_above_hull_meV_per_atom": 0, "band_gap_eV": 2.43, "band_gap_with_spin_orbit_eV": 2.2, "magnetic_order": "ferromagnetic", "kind_of_order_is_decided_in_this_method": false}, "notes_on_the_results": {"notes": ["Both edges belong to the majority spin.", "HSE06 with spin–orbit coupling isn't set up here for magnets. The change that the coupling makes in r²SCAN+U would leave a gap of 2.61 eV, but what it does to this partly filled shell there needn't hold in HSE06.", "The remaining notes are on the crystal's structure and ground state.", "The magnetic order is undecided, since the lowest states are too close to rank with confidence. The spins lie 7.8 Å or more apart and hardly couple, so they would be paramagnetic at all but the lowest temperatures."]}, "run_times": {"this_property": ["HSE06 single point with band energies, 2 runs (10 atoms, 3×3×3 k-mesh, bands at 3 k-points, spin-polarised): 1.8 to 2.4 min each on 32 vCPUs (Intel Xeon).", "PBEsol+U single point, 3 runs (10 atoms, 2×2×2 k-mesh, spin-polarised): 8 to 17 s each on 4 vCPUs (Intel Xeon), summing to 34 s.", "PBEsol+U search for the lowest filling of the orbitals (10 atoms, 2×2×2 k-mesh, spin-polarised, light settings): 84 s on 4 vCPUs (Intel Xeon).", "Together these used 2.4 vCPU-hours."]}}